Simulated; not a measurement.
{"formula": "Y2ScHfAs4", "space_group": "P2/m", "property": "relaxed structure and formation energy", "method": {"name": "r²SCAN", "program": "dft", "known_error": "On compounds other than oxides and halides in our tests, it missed measured formation enthalpies by 0.06 eV per atom and volumes by 1.6% on average. Its competing phases and elements may have used any of our builds. Put on one zero, their energies agreed within 0.13 meV per atom in nine of ten, but about one magnetic run in fifty ended in another state."}, "notes": ["A learned potential took the relaxation's first steps, and DFT finished it. No distortion of lower symmetry was looked for, except any that an order of spins or orbitals brings, so the crystal may be unstable against one.", "The values with spin–orbit coupling rest on a further run, with no atom moved. All the others leave it out.", "The hull is built from a list of measured and predicted phases of these elements, in the same method. Most of those were relaxed by a learned potential and then loosely by DFT, which in a few left the potential's cell as it was.", "In our tests the cohesive energies of 22 transition metals missed by 0.4 eV per atom on average, and a compound carries its elements' errors in proportion.", "The states at the Fermi level are averaged over about 0.1 eV.", "A label such as Y1 counts that element's sites, in the structure's order.", "Our list of phases has no other structure of this formula, so none was compared."], "values": {"formation_energy_eV_per_atom": -1.596, "energy_above_hull_meV_per_atom": 4, "cohesive_energy_eV_per_atom": 5.36, "band_gap_eV": 0.0, "states_at_fermi_level_per_eV_per_atom": 0.21, "unenhanced_sommerfeld_coefficient_mJ_per_K2_per_mol_of_atoms": 0.51, "density_g_per_cm3": 6.57, "volume_Å3_per_atom": 22.15, "magnetic_order": "none", "formation_energy_with_spin_orbit_eV_per_atom": -1.596, "band_gap_with_spin_orbit_eV": 0.0, "states_at_fermi_level_with_spin_orbit_per_eV_per_atom": 0.22, "dimensions_of_bonding": 3, "is_polar": false, "nearest_neighbours_Å": {"Hf–As": 2.74, "Sc–As": 2.75, "Y–As": 2.87}, "neighbours": {"Y1": "6 As at 2.88 Å [YAs₆ octahedron]", "Y2": "6 As at 2.87 Å [YAs₆ octahedron]", "Sc": "6 As at 2.75 Å [ScAs₆ octahedron]", "Hf": "6 As at 2.74 Å [HfAs₆ octahedron]", "As1": "1 Hf at 2.74 Å, 2 Sc at 2.75 Å and 3 Y (2 at 2.87 and 1 at 2.88 Å)", "As2": "2 Hf at 2.74 Å, 1 Sc at 2.75 Å and 3 Y (1 at 2.87 and 2 at 2.88 Å)"}, "shortest_distances_of_other_pairs_Å": {"Y–Y": 3.97, "Sc–Sc": 3.97, "Hf–Hf": 3.97, "Sc–Hf": 3.97, "Y–Sc": 3.97, "Y–Hf": 3.97}, "lowest_mixture_of_other_formulas": [{"formula": "YAs", "space_group": "Fm-3m", "share_of_atoms": 0.5, "formation_energy_eV_per_atom": -1.816, "structure_is_from": "the Materials Project"}, {"formula": "Sc5HfAs6", "space_group": "C2/m", "share_of_atoms": 0.3, "formation_energy_eV_per_atom": -1.54, "structure_is_from": "Alexandria"}, {"formula": "HfAs", "space_group": "P6_3/mmc", "share_of_atoms": 0.2, "formation_energy_eV_per_atom": -1.151, "structure_is_from": "the Materials Project"}], "energy_above_that_mixture_meV_per_atom": 4}, "structure": {"cell": {"a": 6.875, "b": 3.965, "c": 6.89, "beta": 109.37}, "sites": [["Y", "1a", 0, 0, 0], ["Y", "1e", 0.5, 0.5, 0], ["Sc", "1f", 0, 0.5, 0.5], ["Hf", "1g", 0.5, 0, 0.5], ["As", "2m", 0.2464, 0, 0.7334], ["As", "2n", 0.2573, 0.5, 0.2673]], "relaxed_in": "r²SCAN", "before_relaxation": {"source": "a calculated one from the Alexandria database", "space_group": "P2/m", "cell": {"a": 6.884, "b": 3.978, "c": 6.903, "beta": 109.32}, "sites": [["Y", "1a", 0, 0, 0], ["Y", "1e", 0.5, 0.5, 0], ["Sc", "1f", 0, 0.5, 0.5], ["Hf", "1g", 0.5, 0, 0.5], ["As", "2m", 0.246, 0, 0.7331], ["As", "2n", 0.257, 0.5, 0.2674]]}}, "notes_on_the_results": {"notes": ["Through its 6 As, Y1 shares edges with 6 Y, 4 Sc and 2 Hf, and corners with 6 Hf. Through its 6 As, Y2 shares edges with 6 Y, 2 Sc and 4 Hf, and corners with 6 Sc. Through its 6 As, Sc shares edges with 6 Y, 2 Sc and 4 Hf, and corners with 6 Y. Through its 6 As, Hf shares edges with 6 Y, 4 Sc and 2 Hf, and corners with 6 Y.", "The formation energy is relative to hcp Y (ferromagnetic in r²SCAN, unlike the real metal; the moments lower that metal by about 40 meV per Y atom), hcp Sc (ferromagnetic in r²SCAN, unlike the real metal; the moments lower that metal by about 40 meV per Sc atom), hcp Hf and black As (not its usual form).", "No lower state came from starting with parallel or opposed spins."]}, "run_times": {"relaxation_and_ground_state": ["The learned potential PET-MAD, first guess at the structure, which DFT may not use (8 atoms): 13 s on 4 vCPUs (AMD EPYC).", "r²SCAN single point, 6 runs (8 atoms): from 11 s (225 k-points, light settings) to 14 s (200 k-points, light settings) on 4 vCPUs (AMD EPYC), summing to 79 s.", "r²SCAN single point, 8 runs: from 8 s (8 atoms, 225 k-points, spin-polarised, light settings) to 19 s (16 atoms, 100 k-points, spin-polarised, light settings) on 16 vCPUs (AMD EPYC), summing to 1.8 min.", "r²SCAN relaxation, 2 runs (8 atoms, 4 steps): 13 s (240 k-points) and 16 s (490 k-points) on 16 vCPUs (AMD EPYC).", "r²SCAN single point with band energies (8 atoms, 250 k-points, bands at 366 k-points): 13 s on 16 vCPUs (AMD EPYC).", "r²SCAN single point with density of states (8 atoms, 120 k-points, 960-point k-mesh for the density of states): 10 s on 16 vCPUs (AMD EPYC).", "r²SCAN+SOC single point with density of states (8 atoms, 120 k-points, 960-point k-mesh for the density of states): 37 s on 16 vCPUs (AMD EPYC).", "Together these used 58 vCPU-minutes."]}}